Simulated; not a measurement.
{"series": "Guests put into the same voids of amorphous Ta₃₆Si₁₄N₅₀, in which only the guest changes", "guest": "Re", "host": "amorphous Ta₃₆Si₁₄N₅₀", "what": "One extra Re atom, put in turn into each cell's roomiest void and the roomiest that lies 4.5 Å or more from that, and the lowest way that was found out of the place in which it comes to rest. That can be the site of a host atom, which it has pushed away. These are single hops, often uphill or with neighbours moving too, and not a path across the film.", "method": "Plane-wave PAW DFT in our DFT code, in neutral cells at the host's own lattice, with a Gaussian smearing of 0.1 eV and no vibrational terms. r²SCAN relaxed the atoms to about 0.025 eV/Å, and ran climbing-image elastic bands to 0.06, at the one k-point (¼, ¼, ¼) and without the program's default test that a top has only one unstable direction. Its energies are single points with a search for lower electronic states, on a shifted 2×2×2 mesh, with a smooth cutoff centred on 510 eV, and are extrapolated to no smearing. PBEsol and RPBE have the same structures, scaled to the host's volume in that functional, with no relaxation or search of their own, so a very low barrier can come out negative. They start from r²SCAN's state, or for a foreign guest from V to Ni afresh, with a moment on it.", "search": "The learned potential PET-MAD-S 1.6 let the guest fall, up to six times, to any lower state that it found within 2 Å or behind a barrier under 0.3 eV. It then pulled it in up to 16 directions until it rested in a well 2 Å or more away, and relaxed up to six of those paths. r²SCAN ran up to four of the lowest. From r²SCAN's start, another learned potential then made bands to up to 32 points around the guest, and r²SCAN ran up to three of the lowest. Where r²SCAN met a lower start, both searches proposed again from there, for up to six rounds in all. r²SCAN's lowest band from the last start that moves the guest 1.8 Å or more is given, with any that ends in a well preferred.", "definitions": "The solution energy is the cell's with the guest, less the host's and that of an atom of the guest's element. Where the host relaxed to a lower state once the guest was taken out, that state is the reference (host_settled_by_eV). The barrier is the path's top over its start, and the top over the element is the sum of those two. Any settling of the glass along the path counts in its top and end. Where the guest's resting place includes the chief moves of a still lower state, which the same cell reached once a guest was taken out in another run, that one is the reference (host_settled_in_another_run_by_eV). An element's reference is its crystal, relaxed in each functional: hexagonal close-packed Re. A rate is (kT/h) exp(−barrier/kT), with that prefactor assumed, for a guest that is already at the start. It ignores the hop back, and so is no rate of diffusion. Neighbours lie within 0.45 Å of the sum of the two covalent radii. Charges and volumes are Bader's, and are null where the program warned of unstable basins at or beside the guest, and for Be, whose charges proved erratic. Moments are Hirshfeld's, and in a host that is otherwise no magnet a small one on the cell alone may be an artefact. atoms_near lists those within 3.6 Å of the guest, by their x, y and z from it in Å. band is at the one k-point, and gives each image's distance of the guest from its start in Å, and its energy in eV. Of the other bands, an unfinished one was usually stopped as too high, so its top is no saddle, and one to no well ends under 0.05 eV below its top. band's_warnings are the program's own codes. estimated_change_at_a_relaxed_volume_eV comes from the pressures and the bulk modulus, and isn't included in any value.", "lab_check": "This missed its check. It rests on three loose measurements of Cu's activation energy, with a mark of 25% on average. The last probably includes the energy of solution, and our mean top over the element is 58% under it. We found no value that we could use for amorphous Ta–N, Ta–Si–N, Ti–Si–N, W–N or a carbide. In 32 scored cases in metallic glasses the same barrier was on average 53% off, and too low in all. So these single hops' barriers and rates shouldn't be taken for those of long-range diffusion. No solution energy was checked.", "known_errors": "Sites differ, so in nitrides and carbides a case's mean solution energy has a standard error of about 0.24 eV (34% of its typical size), and its mean barrier one of 0.23 eV (18%). In other hosts those are 0.16 eV (26%) and 0.18 eV (16%). A missed path leaves a barrier too high, and a missed site leaves a solution energy too high and usually its barrier too low. A settling of the glass that no run exposed counts as binding, and leaves a solution energy too low. The later rounds of the search lowered the first round's top by over 0.1 eV in 161 of 791 voids. In 5% of hops the motion across the top is chiefly the host's, so the barrier of the guest's own step may differ. In 15 cases, a search twice as hard from another seed moved 90 solution energies by a mean of 0.24 eV (31% of their mean size): 22 down and 14 up by over 0.1 eV, and at worst by 2.0. It moved 88 barriers by a mean of 0.29 eV (22% of their mean size): 22 down and 24 up by over 0.1 eV, and at worst by 2.5. It moved those 15 cases' mean barriers by a mean of 0.16 eV (12% of their mean size). Going from the one k-point to the mesh moved 1309 barriers of voids and vacancies by a mean of 0.05 eV (5% of their mean size), and a 3×3×3 mesh then moved 16 voids' barriers by a mean of 0.02 eV (1% of their mean size). VASP's r²SCAN, on the same structures, differed from 23 barriers by a mean of 0.005 eV (0.5% of their mean size). The test of a top's order left 13 voids' barriers unchanged, 12 of them in metallic glasses. Three more, in trial cells of nitrides, gave no comparison, as the repeat found a lower start. No larger cell was tried.", "the_host": {"cells": "3 periodic cells with no surface, chosen from four or five for a low energy and no strong Bragg peak, though so small a cell can be partly ordered or demixed. Learned potentials quenched them from the melt (NEP89, under 1 GPa, at about 500 K/ps; PET-MAD-S 1.6 at about 200 K/ps), with springs to keep hot anions from pairing. The learned PET-MAD-S 1.6 annealed each briefly and kept whichever of 320 or more local disturbances, swaps of unlike atoms among them, lowered it, and r²SCAN relaxed it to about zero stress. Such a glass can still settle further, and a deposited film can be more porous, less pure or crystalline.", "atoms_in_a_cell": {"N": 56, "Si": 16, "Ta": 40}, "in_r²SCAN_without_spin": {"density_g_cm3": 10.23, "one_cell's_rough_bulk_modulus_GPa": 190, "states_at_the_Fermi_level_per_eV_and_atom": 0.2}}, "over_the_voids": {"solution_energy_eV": {"count": 6, "mean": {"r²SCAN": 1.14, "PBEsol": 0.87, "RPBE": 1.18}, "r²SCAN's_range": [0.49, 1.75], "r²SCAN's_standard_error": 0.21, "methods'_agreement_beyond_0.05_eV": {"on_each_member's_sign": {"agree": 6, "disagree": 0}, "on_each_pair's_order": {"agree": 12, "disagree": 2, "too_close_to_tell": 1}}}, "barrier_eV": {"count": 6, "mean": {"r²SCAN": 1.7, "PBEsol": 1.56, "RPBE": 1.57}, "r²SCAN's_range": [0.98, 2.6], "r²SCAN's_standard_error": 0.22, "methods'_agreement_beyond_0.05_eV": {"on_each_member's_sign": {"agree": 6, "disagree": 0}, "on_each_pair's_order": {"agree": 11, "disagree": 2, "too_close_to_tell": 2}}}, "top_over_the_element_eV": {"count": 6, "mean": {"r²SCAN": 2.84, "PBEsol": 2.43, "RPBE": 2.75}, "r²SCAN's_range": [2.06, 4.17], "r²SCAN's_standard_error": 0.34, "methods'_agreement_beyond_0.05_eV": {"on_each_member's_sign": {"agree": 6, "disagree": 0}, "on_each_pair's_order": {"agree": 13, "disagree": 1, "too_close_to_tell": 1}}}}, "voids": [{"cell": 1, "doubts": ["Some of these results are doubtful; see the notes after them."], "solution_energy_eV": {"r²SCAN": 1.35, "PBEsol": 1.03, "RPBE": 1.61}, "barrier_eV": {"r²SCAN": 1.75, "PBEsol": 1.72, "RPBE": 1.52}, "top_over_the_element_eV": {"r²SCAN": 3.1, "PBEsol": 2.75, "RPBE": 3.13}, "end_over_start_eV": {"r²SCAN": 1.32, "PBEsol": 1.22, "RPBE": 1.03}, "log10_of_the_hop's_rate_per_s": {"100 °C": {"r²SCAN": -10.7, "PBEsol": -10.3, "RPBE": -7.7, "spread": 3.0}, "400 °C": {"r²SCAN": 0.1, "PBEsol": 0.3, "RPBE": 1.7, "spread": 1.6}}, "host_settled_by_eV": {"r²SCAN": 0.18}, "in_r²SCAN": {"start's_distance_from_the_void_Å": 0.1, "at_the_start": {"neighbours": {"N": {"count": 4, "shortest_Å": 2.11, "mean_Å": 2.28}, "Si": {"count": 2, "shortest_Å": 2.47, "mean_Å": 2.57}, "Ta": {"count": 7, "shortest_Å": 2.8, "mean_Å": 3.12}}, "charge_e": 0.12, "volume_Å³": 17.5, "moment_μB": 0.0}, "host_atoms_displaced_over_1_Å_at_the_start": {}, "rise_in_the_cell's_pressure_on_insertion_GPa": 0.64, "estimated_change_at_a_relaxed_volume_eV": {"solution_energy": 0.02, "barrier": 0.0}, "at_the_top": {"neighbours": {"N": {"count": 5, "shortest_Å": 2.06, "mean_Å": 2.26}, "Si": {"count": 1, "shortest_Å": 2.68, "mean_Å": 2.68}, "Ta": {"count": 4, "shortest_Å": 2.5, "mean_Å": 3.03}}, "charge_e": 0.92, "volume_Å³": 18.2, "moment_μB": 0.9, "cell's_moment_μB": 1.0, "moment's_size_in_each_method_μB": {"r²SCAN": 0.9, "PBEsol": 0.6, "RPBE": 0.8}, "atoms_near": "N 1.64 -0.15 -1.23; N -0.88 1.77 0.70; N -0.46 -1.51 -1.56; N -1.47 -1.17 1.41; Ta 0.76 1.23 2.04; N 2.31 0.52 1.03; Si 0.57 -0.41 -2.58; Si 0.36 -2.90 -0.94; Ta 2.50 1.68 -0.66; Ta 2.99 -1.22 0.11; Ta 0.34 3.27 0.03; Si -3.07 -0.80 0.92; N -0.01 1.17 -3.22; N 0.08 -3.36 0.68; Si -2.51 2.20 1.05"}, "moving_most_across_the_top": "the guest", "at_the_end": {"neighbours": {"N": {"count": 4, "shortest_Å": 2.04, "mean_Å": 2.22}, "Si": {"count": 2, "shortest_Å": 2.67, "mean_Å": 2.68}, "Ta": {"count": 3, "shortest_Å": 2.45, "mean_Å": 2.72}}, "charge_e": 0.62, "volume_Å³": 18.3, "moment_μB": 0.0}, "jump_Å": 2.18, "neighbours_left_behind": 9, "other_atoms_that_moved_over_1_Å": ["N 1.5", "N 1.2"], "band": [[0.0, 0.0], [0.0, 0.02], [0.0, 0.4], [0.1, 0.49], [0.1, 0.09], [0.2, 0.44], [0.6, 1.05], [1.3, 1.66], [1.5, 1.35], [1.6, 1.88], [2.2, 1.35]], "other_bands'_tops_eV": ["2.59", "2.29 (to no well)", "2.85 (unfinished)", "2.97 (unfinished)"], "moved_with_spin": false, "rise_in_the_cell's_pressure_from_start_to_top_GPa": 0.98}, "notes_on_the_results": {"doubts": ["The single points' electronic states put r²SCAN's barrier about 0.2 eV lower than those in which the atoms were moved."]}}, {"cell": 1, "doubts": ["Some of these results are doubtful; see the notes after them."], "solution_energy_eV": {"r²SCAN": 1.75, "PBEsol": 1.11, "RPBE": 1.55}, "barrier_eV": {"r²SCAN": 1.51, "PBEsol": 1.45, "RPBE": 1.49}, "top_over_the_element_eV": {"r²SCAN": 3.26, "PBEsol": 2.55, "RPBE": 3.05}, "end_over_start_eV": {"r²SCAN": 1.3, "PBEsol": 1.08, "RPBE": 1.26}, "log10_of_the_hop's_rate_per_s": {"100 °C": {"r²SCAN": -7.5, "PBEsol": -6.6, "RPBE": -7.2, "spread": 0.9}, "400 °C": {"r²SCAN": 1.9, "PBEsol": 2.3, "RPBE": 2.0, "spread": 0.4}}, "host_settled_by_eV": {"r²SCAN": 0.66}, "in_r²SCAN": {"start's_distance_from_the_void_Å": 1.0, "at_the_start": {"neighbours": {"N": {"count": 4, "shortest_Å": 2.03, "mean_Å": 2.14}, "Si": {"count": 2, "shortest_Å": 2.47, "mean_Å": 2.66}, "Ta": {"count": 6, "shortest_Å": 2.66, "mean_Å": 2.93}}, "charge_e": 0.48, "volume_Å³": 15.9, "moment_μB": 0.0, "atoms_near": "N -1.97 0.39 0.35; N 1.98 0.38 0.68; N 0.67 -0.90 -1.88; N 0.65 -1.81 1.04; Si 0.20 1.10 -2.20; Ta 1.11 2.42 0.08; Ta -1.27 1.52 1.92; Si 2.01 -0.99 1.76; Ta 2.56 -0.05 -1.35; Ta -2.01 2.04 -0.98; Ta -0.62 -1.38 2.66; Ta -0.90 -2.14 -2.20; N -2.58 -1.40 -1.43; N -0.20 2.94 -1.62; Si -3.39 -0.43 -0.21; N 0.26 2.77 2.03; N 1.24 -0.53 3.23"}, "host_atoms_displaced_over_1_Å_at_the_start": {}, "rise_in_the_cell's_pressure_on_insertion_GPa": 1.74, "estimated_change_at_a_relaxed_volume_eV": {"solution_energy": 0.04, "barrier": 0.0}, "at_the_top": {"neighbours": {"N": {"count": 3, "shortest_Å": 1.98, "mean_Å": 2.05}, "Si": {"count": 2, "shortest_Å": 2.41, "mean_Å": 2.64}, "Ta": {"count": 7, "shortest_Å": 2.62, "mean_Å": 3.17}}, "charge_e": 0.37, "volume_Å³": 18.6, "moment_μB": 0.0, "atoms_near": "N -1.16 0.37 1.56; N 1.46 -1.27 -0.56; N -1.69 -1.35 -0.22; Si 1.59 1.34 -1.23; Ta -0.15 -2.40 -1.04; Ta -1.19 2.36 0.15; Si -2.65 -0.39 1.00; Ta 3.16 -0.28 -0.02; Ta 1.77 2.35 1.22; N 2.66 0.40 1.93; N -1.71 1.89 -2.15; Ta 1.88 -0.94 -2.64; Ta -0.75 1.48 3.17"}, "moving_most_across_the_top": "Si, 2.4 Å from the guest", "at_the_end": {"neighbours": {"N": {"count": 4, "shortest_Å": 2.09, "mean_Å": 2.23}, "Si": {"count": 2, "shortest_Å": 2.45, "mean_Å": 2.73}, "Ta": {"count": 6, "shortest_Å": 2.57, "mean_Å": 2.97}}, "charge_e": 0.31, "volume_Å³": 16.6, "moment_μB": 0.0}, "jump_Å": 2.16, "neighbours_left_behind": 5, "other_atoms_that_moved_over_1_Å": ["Si 1.2"], "band": [[0.0, 0.0], [0.1, 0.47], [1.0, 1.02], [1.2, 1.17], [1.4, 1.5], [1.6, 1.34], [2.2, 1.24]], "other_bands'_tops_eV": ["1.56", "1.62", "2.12 (unfinished)", "2.27 (unfinished)"], "moved_with_spin": false, "rise_in_the_cell's_pressure_from_start_to_top_GPa": -0.49}, "notes_on_the_results": {"doubts": ["The host settled by 0.7 eV around this guest, so its cell is no longer quite the one that other guests met."]}}, {"cell": 2, "solution_energy_eV": {"r²SCAN": 0.57, "PBEsol": 0.48, "RPBE": 0.76}, "barrier_eV": {"r²SCAN": 1.81, "PBEsol": 1.81, "RPBE": 1.6}, "top_over_the_element_eV": {"r²SCAN": 2.39, "PBEsol": 2.29, "RPBE": 2.36}, "end_over_start_eV": {"r²SCAN": 1.48, "PBEsol": 1.36, "RPBE": 1.25}, "log10_of_the_hop's_rate_per_s": {"100 °C": {"r²SCAN": -11.6, "PBEsol": -11.6, "RPBE": -8.7, "spread": 2.9}, "400 °C": {"r²SCAN": -0.4, "PBEsol": -0.4, "RPBE": 1.2, "spread": 1.6}}, "host_settled_in_another_run_by_eV": {"r²SCAN": 1.14}, "in_r²SCAN": {"start's_distance_from_the_void_Å": 3.6, "at_the_start": {"neighbours": {"N": {"count": 2, "shortest_Å": 2.06, "mean_Å": 2.14}, "Si": {"count": 4, "shortest_Å": 2.34, "mean_Å": 2.5}, "Ta": {"count": 5, "shortest_Å": 2.7, "mean_Å": 3.1}}, "charge_e": -0.26, "volume_Å³": 17.8, "moment_μB": 0.0, "atoms_near": "N 1.61 -0.55 1.15; N -0.39 1.85 1.18; Si -2.15 -0.37 0.87; Si -0.75 -1.94 -1.26; Si 1.30 1.75 -1.27; Si -0.72 0.90 -2.41; Ta 1.76 -1.96 -0.58; Ta -1.73 2.21 -0.42; Ta -0.16 -2.14 1.99; Ta 3.29 0.60 0.35; N -3.24 -1.27 -0.25; N 1.26 -3.18 1.00"}, "host_atoms_displaced_over_1_Å_at_the_start": {"N": 2, "Si": 2}, "rise_in_the_cell's_pressure_on_insertion_GPa": 0.92, "estimated_change_at_a_relaxed_volume_eV": {"solution_energy": 0.0, "barrier": -0.1}, "at_the_top": {"neighbours": {"N": {"count": 2, "shortest_Å": 1.95, "mean_Å": 1.96}, "Si": {"count": 1, "shortest_Å": 2.3, "mean_Å": 2.3}, "Ta": {"count": 6, "shortest_Å": 2.56, "mean_Å": 2.98}}, "charge_e": null, "moment_μB": 0.0, "atoms_near": "N 0.87 1.65 -0.56; N -0.36 0.31 1.91; Si -0.28 -0.83 -2.12; Ta 1.39 -2.15 0.08; Ta 1.38 1.65 1.49; Ta -0.27 1.94 -2.39; Ta 1.25 -0.85 2.70; Ta -1.64 -1.21 2.43; N 3.04 -0.82 -0.77; N -1.88 -1.49 -2.27; N -3.05 -0.42 1.20; Ta -3.06 -1.30 -0.51; N 0.06 -2.70 2.09"}, "moving_most_across_the_top": "Ta, 2.6 Å from the guest", "at_the_end": {"neighbours": {"N": {"count": 3, "shortest_Å": 1.96, "mean_Å": 2.1}, "Si": {"count": 1, "shortest_Å": 2.3, "mean_Å": 2.3}, "Ta": {"count": 7, "shortest_Å": 2.71, "mean_Å": 3.09}}, "charge_e": null, "moment_μB": 0.0}, "jump_Å": 2.86, "neighbours_left_behind": 6, "other_atoms_that_moved_over_1_Å": ["Si 1.0"], "band": [[0.0, 0.0], [0.3, 0.49], [0.9, 0.72], [0.9, 0.7], [1.0, 0.4], [1.1, 0.52], [1.6, 0.84], [1.9, 1.52], [2.4, 1.88], [2.4, 1.55], [2.9, 1.57]], "band's_warnings": ["neb_end_point"], "other_bands'_tops_eV": ["2.23 (unfinished)", "2.41 (unfinished)", "3.51 (unfinished)"], "proposed_paths_that_gave_no_band": 1, "moved_with_spin": false, "rise_in_the_cell's_pressure_from_start_to_top_GPa": 1.62}}, {"cell": 2, "doubts": ["Some of these results are doubtful; see the notes after them."], "solution_energy_eV": {"r²SCAN": 1.57, "PBEsol": 1.63, "RPBE": 1.6}, "barrier_eV": {"r²SCAN": 2.6, "PBEsol": 1.76, "RPBE": 2.35}, "top_over_the_element_eV": {"r²SCAN": 4.17, "PBEsol": 3.38, "RPBE": 3.96}, "end_over_start_eV": {"r²SCAN": 1.46, "PBEsol": 0.73, "RPBE": 1.43}, "log10_of_the_hop's_rate_per_s": {"100 °C": {"r²SCAN": -22.2, "PBEsol": -10.8, "RPBE": -18.9, "spread": 11.4}, "400 °C": {"r²SCAN": -6.3, "PBEsol": 0.0, "RPBE": -4.5, "spread": 6.3}}, "host_settled_by_eV": {"r²SCAN": 0.96}, "in_r²SCAN": {"start's_distance_from_the_void_Å": 2.4, "at_the_start": {"neighbours": {"N": {"count": 3, "shortest_Å": 1.99, "mean_Å": 2.09}, "Si": {"count": 1, "shortest_Å": 2.38, "mean_Å": 2.38}, "Ta": {"count": 6, "shortest_Å": 2.65, "mean_Å": 2.81}}, "charge_e": 0.16, "volume_Å³": 16.5, "moment_μB": 0.0}, "host_atoms_displaced_over_1_Å_at_the_start": {"Ta": 1}, "rise_in_the_cell's_pressure_on_insertion_GPa": 3.06, "estimated_change_at_a_relaxed_volume_eV": {"solution_energy": -0.27, "barrier": 0.23}, "at_the_top": {"neighbours": {"N": {"count": 4, "shortest_Å": 2.05, "mean_Å": 2.17}, "Si": {"count": 3, "shortest_Å": 2.87, "mean_Å": 2.9}, "Ta": {"count": 5, "shortest_Å": 2.5, "mean_Å": 2.95}}, "charge_e": 0.78, "volume_Å³": 15.3, "moment_μB": 0.5, "cell's_moment_μB": 0.5, "moment's_size_in_each_method_μB": {"r²SCAN": 0.5, "PBEsol": 0.0, "RPBE": 0.0}, "atoms_near": "N 0.36 -1.48 -1.37; N 0.93 1.36 1.29; N -1.62 1.49 -0.06; N 1.68 0.92 -1.36; Ta 0.31 2.43 -0.53; Ta 1.64 -0.63 1.93; N 0.55 -2.31 1.59; Si 2.85 -0.08 -0.33; Si -1.32 -1.85 -1.80; Si -2.16 1.03 -1.65; N -0.76 1.55 -2.51; Ta 0.54 -0.04 -3.00; N -2.62 -0.63 -1.53; N -1.73 -2.57 -0.23; Ta 1.59 -2.70 -0.22; N 0.15 -0.17 3.33; Ta -3.07 -1.41 0.64; Si -2.86 1.64 1.13"}, "moving_most_across_the_top": "the guest", "at_the_end": {"neighbours": {"N": {"count": 5, "shortest_Å": 2.13, "mean_Å": 2.21}, "Si": {"count": 1, "shortest_Å": 2.85, "mean_Å": 2.85}, "Ta": {"count": 7, "shortest_Å": 2.58, "mean_Å": 3.08}}, "charge_e": 0.92, "volume_Å³": 14.6, "moment_μB": 0.0}, "jump_Å": 2.34, "neighbours_left_behind": 6, "other_atoms_that_moved_over_1_Å": [], "band": [[0.0, 0.0], [0.1, 0.2], [0.3, 0.7], [0.4, 1.06], [0.8, 1.36], [1.2, 1.93], [1.7, 2.6], [2.2, 1.76], [2.3, 1.34]], "other_bands'_tops_eV": ["2.60", "2.70", "3.35 (unfinished)", "3.51 (unfinished)", "3.79 (unfinished)"], "moved_with_spin": false, "rise_in_the_cell's_pressure_from_start_to_top_GPa": -2.09}, "notes_on_the_results": {"doubts": ["The host settled by 1.0 eV around this guest, so its cell is no longer quite the one that other guests met."]}}, {"cell": 3, "solution_energy_eV": {"r²SCAN": 0.49, "PBEsol": 0.09, "RPBE": 0.52}, "barrier_eV": {"r²SCAN": 1.57, "PBEsol": 1.58, "RPBE": 1.43}, "top_over_the_element_eV": {"r²SCAN": 2.06, "PBEsol": 1.67, "RPBE": 1.96}, "end_over_start_eV": {"r²SCAN": 0.31, "PBEsol": 0.31, "RPBE": 0.2}, "log10_of_the_hop's_rate_per_s": {"100 °C": {"r²SCAN": -8.3, "PBEsol": -8.5, "RPBE": -6.5, "spread": 2.0}, "400 °C": {"r²SCAN": 1.4, "PBEsol": 1.3, "RPBE": 2.4, "spread": 1.1}}, "in_r²SCAN": {"start's_distance_from_the_void_Å": 1.6, "at_the_start": {"neighbours": {"N": {"count": 3, "shortest_Å": 2.03, "mean_Å": 2.12}, "Si": {"count": 2, "shortest_Å": 2.5, "mean_Å": 2.61}, "Ta": {"count": 7, "shortest_Å": 2.68, "mean_Å": 2.85}}, "charge_e": 0.06, "volume_Å³": 16.0, "moment_μB": 0.0, "atoms_near": "N -0.99 1.17 1.33; N 1.03 -0.90 -1.62; N 0.83 1.85 -0.85; Si 2.20 0.08 1.19; Ta 1.18 -2.40 -0.18; Ta -2.41 1.15 -0.42; Si -1.52 -2.22 0.46; Ta -0.80 -1.27 -2.28; Ta 2.39 0.55 -1.35; Ta 0.92 2.41 1.18; Ta 0.06 0.08 2.95; N -2.55 -0.54 -1.71; Ta -0.45 2.11 -2.41; N -0.69 0.39 -3.41; N -0.30 -3.32 1.22"}, "host_atoms_displaced_over_1_Å_at_the_start": {"Si": 1}, "rise_in_the_cell's_pressure_on_insertion_GPa": 1.12, "estimated_change_at_a_relaxed_volume_eV": {"solution_energy": -0.04, "barrier": 0.01}, "at_the_top": {"neighbours": {"N": {"count": 3, "shortest_Å": 1.98, "mean_Å": 2.13}, "Si": {"count": 2, "shortest_Å": 2.53, "mean_Å": 2.54}, "Ta": {"count": 6, "shortest_Å": 2.65, "mean_Å": 3.13}}, "charge_e": 0.22, "volume_Å³": 17.8, "moment_μB": 0.0, "atoms_near": "N 0.90 1.34 1.14; N -1.19 -0.06 -1.76; N 1.89 -0.26 -1.25; Si -1.37 -0.95 1.90; Si -0.43 -2.52 0.12; Ta -1.49 1.95 -1.00; Ta 0.48 -1.07 -2.41; Ta 2.51 -1.90 -0.21; N -1.01 -2.65 -1.57; N -0.22 -0.68 3.23; Ta 1.71 0.36 2.83; Ta -0.26 2.56 2.13; N 1.17 -3.06 0.96; Si -3.40 0.47 -0.20; N 2.31 2.46 -1.19"}, "moving_most_across_the_top": "N, 7.5 Å from the guest", "at_the_end": {"neighbours": {"N": {"count": 2, "shortest_Å": 2.13, "mean_Å": 2.15}, "Si": {"count": 3, "shortest_Å": 2.38, "mean_Å": 2.43}, "Ta": {"count": 7, "shortest_Å": 2.7, "mean_Å": 3.24}}, "charge_e": -0.37, "volume_Å³": 19.2, "moment_μB": 0.0}, "jump_Å": 2.22, "neighbours_left_behind": 6, "other_atoms_that_moved_over_1_Å": ["N 1.4", "Ta 1.1", "N 1.0"], "band": [[0.0, 0.0], [0.0, 0.15], [0.2, 0.44], [0.7, 1.17], [1.2, 1.46], [1.4, 1.52], [1.5, 1.55], [1.9, 1.36], [2.1, 0.9], [2.3, 0.77], [2.2, 0.24]], "other_bands'_tops_eV": ["1.56", "2.82 (unfinished)", "2.84 (unfinished)", "5.42 (unfinished)"], "moved_with_spin": false, "rise_in_the_cell's_pressure_from_start_to_top_GPa": -0.14}}, {"cell": 3, "solution_energy_eV": {"PBEsol": 0.91, "RPBE": 1.04}, "barrier_eV": {"r²SCAN": 0.98, "PBEsol": 1.02, "RPBE": 1.01}, "top_over_the_element_eV": {"r²SCAN": 2.07, "PBEsol": 1.93, "RPBE": 2.05}, "end_over_start_eV": {"r²SCAN": 0.44, "PBEsol": -0.12, "RPBE": 0.5}, "log10_of_the_hop's_rate_per_s": {"100 °C": {"r²SCAN": -0.4, "PBEsol": -0.8, "RPBE": -0.8, "spread": 0.4}, "400 °C": {"r²SCAN": 5.8, "PBEsol": 5.5, "RPBE": 5.6, "spread": 0.3}}, "in_r²SCAN": {"start's_distance_from_the_void_Å": 2.6, "at_the_start": {"neighbours": {"N": {"count": 2, "shortest_Å": 2.16, "mean_Å": 2.21}, "Si": {"count": 2, "shortest_Å": 2.35, "mean_Å": 2.62}, "Ta": {"count": 5, "shortest_Å": 2.46, "mean_Å": 2.86}}, "charge_e": -0.31, "volume_Å³": 19.0, "moment_μB": 0.0, "atoms_near": "N -1.39 -1.06 1.27; N 0.19 -1.71 -1.47; Si 1.74 1.48 -0.54; Ta -1.90 1.32 -0.84; Ta 0.10 0.08 -2.69; Ta -1.52 0.87 2.27; N 1.12 -2.31 1.31; Si -0.17 -1.80 2.27; Ta 1.48 1.28 2.20; N -2.09 -0.29 -2.22; N 0.19 -0.34 3.18; N -2.10 2.31 1.08; Ta -0.28 3.25 0.63; N 3.32 0.59 -0.36; Si -2.43 -2.35 0.80; N 1.79 2.86 0.81"}, "host_atoms_displaced_over_1_Å_at_the_start": {}, "rise_in_the_cell's_pressure_on_insertion_GPa": 2.46, "estimated_change_at_a_relaxed_volume_eV": {"solution_energy": -0.15, "barrier": 0.06}, "at_the_top": {"neighbours": {"N": {"count": 3, "shortest_Å": 2.17, "mean_Å": 2.22}, "Si": {"count": 2, "shortest_Å": 2.32, "mean_Å": 2.52}, "Ta": {"count": 5, "shortest_Å": 2.63, "mean_Å": 3.0}}, "charge_e": -0.16, "volume_Å³": 18.5, "moment_μB": 0.3, "cell's_moment_μB": 0.8, "moment's_size_in_each_method_μB": {"r²SCAN": 0.3, "PBEsol": 0.0, "RPBE": 0.0}, "atoms_near": "N -0.08 -1.47 -1.59; N -1.74 -0.62 1.22; N 0.70 -1.80 1.20; Si 0.82 2.07 -0.66; Ta -2.01 1.58 -0.62; Si -0.55 -1.38 2.27; Ta -0.20 0.44 -2.68; Ta 1.18 1.64 2.11; N 2.89 0.85 -0.29; N -0.15 0.06 3.17; N -2.41 0.09 -2.17; Ta -1.84 1.27 2.44; Ta 1.68 -2.99 0.07; Si -2.77 -1.95 0.80; N 2.51 -0.06 2.46; Si 3.42 -0.05 0.98"}, "moving_most_across_the_top": "the guest", "at_the_end": {"neighbours": {"N": {"count": 5, "shortest_Å": 2.01, "mean_Å": 2.19}, "Si": {"count": 3, "shortest_Å": 2.78, "mean_Å": 2.85}, "Ta": {"count": 4, "shortest_Å": 2.68, "mean_Å": 2.84}}, "charge_e": 0.79, "volume_Å³": 15.7, "moment_μB": 0.0}, "jump_Å": 2.51, "neighbours_left_behind": 6, "other_atoms_that_moved_over_1_Å": [], "band": [[0.0, 0.0], [0.1, 0.27], [0.5], [0.7, 0.66], [0.9, 0.57], [1.1, 0.57], [1.2, 0.59], [1.6, 0.44], [1.9, 0.39], [2.2, 0.59], [2.5, 0.54]], "band's_warnings": ["neb_end_point"], "other_bands'_tops_eV": ["1.67 (unfinished)", "1.84 (unfinished)", "3.29 (unfinished)"], "moved_with_spin": false, "rise_in_the_cell's_pressure_from_start_to_top_GPa": -0.54}}], "run_times": ["a search for paths on the learned potential PET-MAD-S 1.6 (113 atoms): 9,863 s on 16 vCPUs (AMD EPYC).", "r²SCAN relaxations and elastic bands in our DFT code, for a guest in a void, 17 runs (113 atoms): 50 to 220 s each on one H100.", "searches for saddles and their ends with a learned potential, and not DFT, 8 runs (113 atoms): 140 to 288 s each on one shared H100.", "searches for lower electronic states, and single points in r²SCAN, PBEsol and RPBE, in our DFT code, 10 runs (112 to 113 atoms): 36 to 154 s each on one H100.", "a search for paths on the learned potential PET-MAD-S 1.6, 3 runs (113 atoms): 1,598 to 1,928 s each on 4 vCPUs (AMD EPYC, Intel Xeon).", "r²SCAN relaxation of an element's crystal in our DFT code (2 atoms): 13 s on 8 vCPUs (AMD EPYC).", "PBEsol relaxation of an element's crystal in our DFT code (2 atoms): 9 s on 8 vCPUs (AMD EPYC).", "RPBE relaxation of an element's crystal in our DFT code (2 atoms): 10 s on 8 vCPUs (AMD EPYC).", "searches for lower electronic states, and single points in r²SCAN, PBEsol and RPBE, in our DFT code, 2 runs (112 atoms): 42 to 57 s each on one H200."]}